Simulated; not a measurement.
{"step": "Si–F + H₂O → Si–OH + HF", "site": "a dangling bond on Si, backed by two Si and one O", "place": "0.6 Å into the Si from interface 2, the lower (001) face of Si under HfSiO₄", "stack": "HfSiO₄ on Si(001)", "series": ["water at one passivated site (at H120, a dangling bond on Si, backed by two Si and one O) in a stack of HfSiO₄ on Si(001), by the passivant", "the step X–F + H₂O → X–OH + HF (X is the site's own atom), at the dangling bonds in a stack of HfSiO₄ on Si(001)"], "model": "The clean cell has 234 atoms and is 10.9 × 10.9 Å in the plane. It repeats 17 Å of Si and 16 Å of amorphous HfSiO₄, with no vacuum. The cell is a periodic stack of 17 Å of Si(001), at its own r²SCAN lattice in the plane, and 16 Å of amorphous HfSiO₄, of about 5.5 g/cm³. The channel's two faces have 24 Si–O and 4 Si–H bonds, and 2 Si–Si between their own atoms. The film has just enough oxygen to close every shell. The learned potentials NEP89 and PET-MAD melted the film and cooled it over about 160 ps, with restraints that kept the faces' chosen bonds, the layers and a small dipole, and kept it from crystallising. It was chosen from several such quenches for a clean gap and a weak field in the channel, in r²SCAN. r²SCAN made and undid 24 defects in it, to let it settle, and relaxed its atoms and its period. A real interface has many local structures, and this is only one model.", "method": "Plane-wave PAW DFT in our DFT code, with waves that fade out about a cutoff of 510 eV and end at 561, the one k-point (¼, ¼, ¼) and 0.01 eV of Gaussian smearing. A model of springs sketched routes for this step, with its possible partners and the sides from which they meet. A learned potential followed those, and proposed 4 routes. The meta-GGA r²SCAN took a single point at each one's top, and relaxed the ends of each, with all atoms free in a fixed lattice. It ran a climbing-image nudged elastic band of five inner images on 2 of them, and the one with about the lowest top is given, with a preference for the named bonds and for low ends. The screened hybrid HSE06 then relaxed that route's ends and band again. The values in the double range-separated hybrid HISS are single points on HSE06's structures. The values in r²SCAN+rVV10 and the GGA RPBE are single points on r²SCAN's structures. The periodic images of each stage's fitted dipole are removed by this study's own model of layered dielectrics. Every functional's start, top and end were solved with a search for lower electronic states. This is one step at one site of one model, and another mechanism can be lower. The energies have no vibrations, tunnelling or temperature.", "known_errors": "Against 10 measured activation energies of H₂'s reaction with dangling bonds and of the H's loss, with zero-point terms, HSE06 was 0.35 eV off on average (16% of their size). That missed our marks, but beat predicting no change between like cases. The others' mean misses were: HISS 0.36 eV (17%), r²SCAN 0.39 eV (18%). At the Si and Ge of a channel, its barriers counted from H₂ in the gas were on average 0.33 eV too low (21%), and its energies to free an H atom 0.48 eV too high (18%). Some of the measured barriers count from H₂ dissolved in the oxide, which could move that first error by 0.1 eV (6%) either way. Those are all in Si, SiGe, SiC or SiO₂, and no other material's, passivant's or step's energy was checked. In 162 cases drawn at random, a wider search from another seed found a top over 0.1 eV lower in r²SCAN for 11, by up to 1.05 eV (65% of its barrier). In 124 cases, VASP's r²SCAN barrier on the same structures differed by 0.01 eV on average (0.9%). A site alone was relaxed once from the clean stack's structure, with no search for lower forms. ", "conventions": "The reaction energy is the end's less the start's. Each is this route's own local minimum, with the reactants or the products side by side, and their lowest form can lie well under it. Atoms keep their numbers in the clean stack, but for added ones and the site's own H, which follow those, and z runs across the layers. Each near atom is given in one periodic image, so a bond may cross the cell's edge. An IAO charge is an atom's charge in our DFT code's intrinsic atomic orbitals.", "bonds_in_HSE06": {"broken": ["Si2–F235", "Hf218–O236", "O236–H238"], "formed": ["Si2–O236", "F235–H238"]}, "barrier_eV": {"HSE06": 1.94, "HISS": 2.1, "r²SCAN": 1.95, "r²SCAN+rVV10": 1.95, "RPBE": 1.71}, "reverse_barrier_eV": {"HSE06": 1.05, "HISS": 1.09, "r²SCAN": 1.03, "r²SCAN+rVV10": 1.02, "RPBE": 0.96}, "reaction_energy_eV": {"HSE06": 0.89, "HISS": 1.01, "r²SCAN": 0.92, "r²SCAN+rVV10": 0.93, "RPBE": 0.76}, "eV over the neutral passivated site alone and H₂O in the gas": {"start": {"HSE06": -0.48, "HISS": -0.64, "r²SCAN": -0.75, "r²SCAN+rVV10": -0.99, "RPBE": 0.17}, "top": {"HSE06": 1.45, "HISS": 1.46, "r²SCAN": 1.2, "r²SCAN+rVV10": 0.96, "RPBE": 1.88}, "end": {"HSE06": 0.41, "HISS": 0.37, "r²SCAN": 0.17, "r²SCAN+rVV10": -0.06, "RPBE": 0.92}}, "agreement_of_the_functionals": {"spread_of_the_barrier": "0.39 eV, or 20% of HSE06's barrier", "all_give_the_reaction_energy_one_sign": true}, "paths": {"HSE06": {"distance_along_it_angstrom": [0.0, 1.35, 2.77, 4.11, 5.26, 6.86, 8.23], "uncorrected_energy_eV": [0.0, 0.31, 1.27, 1.92, 1.42, 1.04, 0.88], "lengths_angstrom": {"Si2–F235": [1.63, 1.62, 1.68, 2.13, 2.92, 3.53, 3.86], "Si2–O236": [3.28, 3.07, 1.98, 1.8, 1.69, 1.66, 1.65], "Hf218–O236": [2.22, 2.32, 3.21, 3.41, 3.57, 4.07, 4.57], "F235–H238": [1.64, 1.98, 2.08, 1.26, 0.97, 0.97, 0.98], "O236–H238": [0.97, 0.97, 1.0, 1.1, 1.47, 1.44, 1.43]}}, "r²SCAN": {"distance_along_it_angstrom": [0.0, 1.38, 2.58, 3.96, 5.36, 7.1, 8.11], "uncorrected_energy_eV": [0.0, 0.3, 1.22, 1.94, 1.38, 1.02, 0.91], "lengths_angstrom": {"Si2–F235": [1.64, 1.63, 1.67, 2.14, 3.03, 3.71, 3.87], "Si2–O236": [3.28, 3.06, 2.08, 1.81, 1.69, 1.65, 1.65], "Hf218–O236": [2.22, 2.31, 3.06, 3.33, 3.58, 4.19, 4.58], "F235–H238": [1.65, 1.91, 2.09, 1.26, 0.98, 0.98, 0.99], "O236–H238": [0.97, 0.98, 1.0, 1.12, 1.46, 1.43, 1.42]}}}, "hydrogen's_vibrations_in_r²SCAN": {"moving_atoms_with_all_others_held": ["H238"], "harmonic_modes_per_cm": {"start": [566, 1294, 3439], "top": [569, 1289, 1858], "end": [914, 1129, 2611]}, "note": "The top's unstable mode needs atoms that are held here, so it isn't among these, and the top's zero-point term keeps a mode too many.", "zero_point_energy_to_add_eV": {"barrier": {"H": -0.098, "D": -0.069}, "reverse_barrier": {"H": -0.058, "D": -0.041}, "reaction_energy": {"H": -0.04, "D": -0.028}}}, "rates": {"about": "Estimates as (kT/h) exp(−barrier/kT), with any zero-point term above, and with no entropy or tunnelling. They are for atoms that already lie as at that end, so the supply of a reactant isn't in them. A barrier under 0.15 eV has none, nor has a path with no top between its ends, or an end that is held or that lies over a dip. The isotope ratio is from the harmonic partition functions of the modes above. An error of 0.1 eV is a factor of 18 at 125 °C, and of 6 at 400 °C.", "forward at 125 °C": {"log10_per_second": {"HSE06": -10.4, "HISS": -12.4, "r²SCAN": -10.5, "r²SCAN+rVV10": -10.5, "RPBE": -7.5}, "spread_in_decades": 4.9, "rate_over_that_with_D_for_every_moving_H": 2.3}, "forward at 400 °C": {"log10_per_second": {"HSE06": -0.6, "HISS": -1.8, "r²SCAN": -0.7, "r²SCAN+rVV10": -0.7, "RPBE": 1.1}, "spread_in_decades": 2.9, "rate_over_that_with_D_for_every_moving_H": 1.6}, "reverse at 125 °C": {"log10_per_second": {"HSE06": 0.4, "HISS": -0.1, "r²SCAN": 0.6, "r²SCAN+rVV10": 0.7, "RPBE": 1.5}, "spread_in_decades": 1.6, "rate_over_that_with_D_for_every_moving_H": 1.5}, "reverse at 400 °C": {"log10_per_second": {"HSE06": 5.7, "HISS": 5.4, "r²SCAN": 5.9, "r²SCAN+rVV10": 5.9, "RPBE": 6.4}, "spread_in_decades": 1.0, "rate_over_that_with_D_for_every_moving_H": 1.2}}, "electrons_in_HSE06": {"gap of Si, eV": 1.13, "start": {"iao_charges": {"F235": -0.53, "O236": -0.69, "H237": 0.42, "H238": 0.4, "Si2": 1.05}}, "top": {"iao_charges": {"F235": -0.6, "O236": -0.7, "H237": 0.4, "H238": 0.41, "Si2": 1.02}}, "end": {"iao_charges": {"F235": -0.49, "O236": -0.81, "H237": 0.38, "H238": 0.43, "Si2": 1.03}}}, "ends_in_HSE06": {"start": [{"atom": "F235", "bonds_angstrom": {"Si2": 1.634}}, {"atom": "O236", "bonds_angstrom": {"H237": 0.961, "H238": 0.972, "Hf218": 2.216}, "bond_angles_degrees": [107.5, 120.5, 121.7]}, {"atom": "H237", "bonds_angstrom": {"O236": 0.961}}, {"atom": "H238", "bonds_angstrom": {"O236": 0.972}}, {"atom": "Si2", "bonds_angstrom": {"O117": 1.629, "F235": 1.634, "Si10": 2.284, "Si9": 2.295}, "bond_angles_degrees": [103.3, 104.4, 105.2, 107.3, 108.9, 125.7]}], "end": [{"atom": "F235", "bonds_angstrom": {"H238": 0.979}}, {"atom": "O236", "bonds_angstrom": {"H237": 0.984, "Si2": 1.648}, "bond_angles_degrees": [121.8]}, {"atom": "H237", "bonds_angstrom": {"O236": 0.984}}, {"atom": "H238", "bonds_angstrom": {"F235": 0.979}}, {"atom": "Si2", "bonds_angstrom": {"O117": 1.638, "O236": 1.648, "Si10": 2.298, "Si9": 2.299}, "bond_angles_degrees": [100.0, 107.1, 107.2, 108.5, 111.5, 122.3]}]}, "near_atoms_in_HSE06_angstrom": {"start": {"H238": [-1.02, 0.97, -0.71], "O236": [-1.69, 1.19, -1.38], "F235": [0.08, 0.52, 0.41], "H237": [-2.5, 1.4, -0.91], "Si2": [-0.62, 1.22, 1.72], "O210": [0.0, -1.27, -1.61], "Si228": [0.72, -0.17, -2.6], "O148": [0.84, 1.42, -2.26], "O119": [-2.57, -1.84, 0.05], "O117": [-1.71, 2.23, 1.06], "Hf230": [-1.47, -2.63, -1.34], "O123": [2.21, -2.42, -0.44], "Si9": [-1.89, -0.36, 2.81], "Si10": [1.01, 2.5, 2.66], "O161": [-0.48, 0.14, -3.75], "Si5": [2.71, -2.36, 1.09], "O180": [1.97, -1.01, -3.05], "O229": [-2.27, -1.46, -2.85], "Hf218": [-1.12, 2.23, -3.25], "Si13": [3.59, -0.47, 2.39], "O125": [2.29, 3.55, -0.45], "O176": [-0.05, 3.84, -2.38], "Hf225": [2.02, 3.18, -2.35], "O195": [-3.1, 1.47, -3.5], "O118": [-4.48, -0.25, 0.8], "O124": [4.57, 1.45, -0.08], "Si3": [-2.67, 3.56, 1.22], "O130": [3.65, 2.01, -2.5], "O121": [-2.51, 4.22, -0.26], "Si17": [-3.24, 1.13, 3.99], "O216": [-2.58, 3.81, -2.99], "Si199": [4.95, 1.6, -1.64], "Si20": [-0.41, 3.74, 4.09], "Si182": [-3.93, 2.87, -3.21], "O173": [-4.76, 2.74, -1.81], "O213": [-5.31, 0.25, -2.21]}, "top, those over 0.1 Å from the start": {"H238": [0.0, 0.0, 0.0], "O236": [-0.88, 0.61, -0.24], "F235": [0.8, -0.2, 0.96], "H237": [-1.64, -0.01, -0.28], "Si2": [-0.75, 1.18, 1.47], "O119": [-2.5, -1.68, -0.01], "O117": [-1.86, 2.33, 1.17], "Si10": [0.92, 2.43, 2.48], "Hf218": [-0.98, 2.23, -3.24], "O195": [-2.91, 1.37, -3.16], "Si3": [-2.79, 3.64, 1.23], "O216": [-2.5, 3.76, -2.94], "Si20": [-0.43, 3.71, 3.99], "Si182": [-3.82, 2.77, -3.05], "O173": [-4.74, 2.72, -1.71]}, "end, those over 0.1 Å from the start": {"H238": [1.57, 0.38, -0.04], "O236": [0.3, 0.31, 0.6], "F235": [2.27, 0.24, -0.71], "H237": [-0.08, -0.35, -0.02], "Si2": [-0.65, 1.17, 1.63], "O210": [-0.11, -1.1, -1.42], "Si228": [0.71, -0.12, -2.46], "O148": [0.75, 1.53, -2.26], "O117": [-1.69, 2.15, 0.82], "O123": [2.15, -2.54, -0.45], "O161": [-0.5, 0.18, -3.64], "O180": [1.83, -1.06, -3.04], "Hf218": [-1.02, 2.28, -3.31], "O195": [-2.94, 1.41, -3.2], "Si3": [-2.65, 3.45, 1.13], "Si182": [-3.86, 2.81, -3.1]}}, "other_routes_in_r²SCAN": ["Its top lies 0.51 eV under the given one's, and in it O123–H238 also forms, Si228–F235 also forms and F235–H238 doesn't change as named."], "run_times": ["r²SCAN relaxation in our DFT code (234 atoms): 97 s on 16 vCPUs (AMD EPYC).", "r²SCAN single point with a search for lower states in our DFT code, 2 runs (234 atoms): 191 to 375 s each on 16 vCPUs (AMD EPYC).", "sketches of the reaction's routes from a model of springs: 3 s on 2 vCPUs (AMD EPYC).", "searches for saddles and their ends with a learned potential, and not DFT (237 atoms): 158 s on one shared H100.", "r²SCAN single point in our DFT code, 4 runs (237 atoms): 50 to 61 s each on 16 vCPUs (AMD EPYC).", "r²SCAN relaxation of a reaction's end in our DFT code, 9 runs (234 to 237 atoms): 133 to 687 s each on 16 vCPUs (AMD EPYC, AMD EPYC 9755, Intel Xeon, Intel Xeon 6975P-C).", "r²SCAN elastic band in our DFT code, 2 runs (237 atoms): 51 to 70 s each on one H100.", "r²SCAN single point with a search for lower states in our DFT code, 3 runs (237 atoms): 16 s each on one H100.", "HSE06 relaxation in our DFT code (234 atoms): 419 s on 16 vCPUs (AMD EPYC).", "HSE06 single point with a search for lower states in our DFT code, 2 runs (234 atoms): 46 to 52 s each on one H200.", "HSE06 relaxation of a reaction's end in our DFT code, 2 runs (237 atoms): 17 to 20 s each on one H100.", "HSE06 elastic band in our DFT code (237 atoms): 120 s on one H100.", "HSE06 single point with a search for lower states in our DFT code, 3 runs (237 atoms): 48 to 50 s each on one H100.", "HSE06 relaxation of a reaction's end in our DFT code (234 atoms): 19 s on one H200.", "HISS single point with a search for lower states in our DFT code, 4 runs (234 to 237 atoms): 67 to 94 s each on one H100.", "HISS single point with a search for lower states in our DFT code (234 atoms): 81 s on one H200.", "RPBE single point with a search for lower states in our DFT code, 3 runs (237 atoms): 11 s each on one H100.", "RPBE single point with a search for lower states in our DFT code, 2 runs (234 atoms): 123 to 165 s each on 16 vCPUs (AMD EPYC).", "r²SCAN+rVV10 single point with a search for lower states in our DFT code, 3 runs (237 atoms): 12 to 13 s each on one H100.", "r²SCAN+rVV10 single point with a search for lower states in our DFT code, 2 runs (234 atoms): 193 to 235 s each on 16 vCPUs (AMD EPYC).", "r²SCAN displacements of hydrogen in our DFT code, 3 runs (237 atoms): 317 to 370 s each on 16 vCPUs (AMD EPYC 9755, Intel Xeon 6975P-C)."]}